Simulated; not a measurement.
{"formula": "Cr2V4S9", "space_group": "C2/c", "property": "magnetic ground state among collinear orders", "method": {"name": "r²SCAN", "program": "dft", "known_error": "On metals of V to Ni other than oxides and halides in our tests, it told rightly whether a magnet has a net moment or is an antiferromagnet in 82 of 96, made strong magnets' net moments 14% too large on average, and gave moments to 13 of 22 that have no magnetic order. Its competing phases and elements may have used any of our builds. Put on one zero, their energies agreed within 0.13 meV per atom in nine of ten, but about one magnetic run in fifty ended in another state."}, "notes": ["The moments are spins alone, and a site's is that within a sphere whose radius is about 0.4 of its atom's shortest bond.", "A label such as V1 counts that element's sites, in the structure's order.", "The polarisation is averaged over about 0.1 eV.", "Without a U, r²SCAN can turn an insulating sulfide or selenide with moments into a metal, as r²SCAN did GaV₄S₈ in our tests, though most such metals had no gap in HSE06 either.", "r²SCAN can give a metal moments that are too large, or that the real one lacks, and can choose the wrong order."], "caution": "Some of these results are doubtful; see the notes after them.", "structure": {"cell": {"a": 10.576, "b": 5.986, "c": 16.33, "beta": 90.5}, "sites": [["Cr", "8f", 0.0018, 0.0043, 0.1558], ["V", "8f", 0.164, 0.5005, 0.1749], ["V", "8f", 0.1722, 0.4848, 0.9936], ["S", "4e", 0, 0.6876, 0.25], ["S", "8f", 0.0068, 0.3433, 0.0805], ["S", "8f", 0.1554, 0.1607, 0.2527], ["S", "8f", 0.1673, 0.1807, 0.5835], ["S", "8f", 0.1749, 0.1615, 0.9111]], "relaxed_in": "r²SCAN", "starting_structure": "a calculated one from the Alexandria database"}, "values": {"magnetic_order": "ferromagnetic", "kind_of_order_is_decided_in_this_method": true, "net_moment_μB_per_formula_unit": 14.0, "magnetisation_T": 0.63, "site_moments_μB": {"Cr": 2.83, "V1": 1.78, "V2": 1.77, "S1": -0.1, "S2": -0.09, "S3": -0.1, "S4": -0.1, "S5": -0.12}, "spin_polarisation_at_fermi_level_percent": 100, "whole_band_gap_of_the_insulating_spin_eV": 1.14, "list_of_orders": [{"order": "parallel spins", "energy_meV_per_magnetic_atom": 0}, {"order": "spins opposed in none of the V1–V2 pairs at 2.96 Å, all of the Cr–Cr pairs at 3.08 Å, none of the V2–V2 pairs at 3.26 Å, all of the Cr–V1 pairs at 3.44 Å, none of the Cr–V2 pairs at 4.36 Å, none of the V1–V2 pairs at 4.37 Å and none of the Cr–V1 pairs at 4.43 Å", "energy_meV_per_magnetic_atom": 20}, {"order": "spins opposed in none of the V1–V2 pairs at 2.96 Å, none of the Cr–Cr pairs at 3.08 Å, half of the V2–V2 pairs at 3.26 Å, half of the Cr–V1 pairs at 3.44 Å, none of the Cr–V2 pairs at 4.36 Å, half of the V1–V2 pairs at 4.37 Å and half of the Cr–V1 pairs at 4.43 Å", "energy_meV_per_magnetic_atom": 30}, {"order": "Cr opposed to V (spins opposed in none of the V1–V2 pairs at 2.96 Å, none of the Cr–Cr pairs at 3.08 Å, none of the V2–V2 pairs at 3.26 Å, all of the Cr–V1 pairs at 3.44 Å, all of the Cr–V2 pairs at 4.36 Å, none of the V1–V2 pairs at 4.37 Å and all of the Cr–V1 pairs at 4.43 Å)", "energy_meV_per_magnetic_atom": 30}, {"order": "spins opposed in all of the V1–V2 pairs at 2.96 Å, all of the Cr–Cr pairs at 3.08 Å, all of the V2–V2 pairs at 3.26 Å, all of the Cr–V1 pairs at 3.44 Å, all of the Cr–V2 pairs at 4.36 Å, none of the V1–V2 pairs at 4.37 Å and none of the Cr–V1 pairs at 4.43 Å", "energy_meV_per_magnetic_atom": 47}]}, "ground_state": {"method": "r²SCAN", "program": "dft", "energy_above_hull_meV_per_atom": 37}, "notes_on_the_results": {"notes": ["By their coarse meshes of k-points, the list's energies can be several meV off.", "This is the lowest state found from 37 collinear starts. The list's distances and energies, per Cr or V atom, are from rougher runs with fewer k-points, on the structure relaxed from parallel spins. With the two compared states relaxed and with the full k-points, the best other state lies 5.0 meV per Cr or V atom higher. The list leaves out further states, from +34 up.", "The best other state, which lay at +20 meV per Cr or V atom in the rougher runs, has relaxed into a structure that differs from the ground state's by a strain of up to 1.7% and shifts of up to 0.08 Å. A start with parallel spins that is relaxed from there reaches no clearly lower form.", "It is a half-metal, with its gap in the minority spin."]}}